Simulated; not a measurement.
{"formula": "CrGeOS", "space_group": "Amm2", "property": "altermagnetism and spin splitting", "method": {"name": "r²SCAN+rVV10", "program": "dft", "known_error": "Its classing of a given order agreed with a second analysis for all 137 antiferromagnets in our tests, so it is as sure as the calculated order and structure."}, "notes": ["The remaining notes are on the crystal's structure and ground state.", "Without a U, r²SCAN+rVV10 can turn an insulating sulfide or selenide with moments into a metal, as r²SCAN did GaV₄S₈ in our tests, though most such metals had no gap in HSE06 either.", "r²SCAN+rVV10 can give a metal moments that are too large, or that the real one lacks, and can choose the wrong order."], "caution": "The crystal's structure or ground state is in some doubt; see the notes after the results.", "structure": {"cell": {"a": 2.843, "b": 3.004, "c": 15.08}, "sites": [["Cr", "2a", 0, 0, 0], ["Ge", "2b", 0.5, 0, 0.2107], ["O", "2b", 0.5, 0, 0.089], ["S", "2b", 0.5, 0, 0.4207]], "relaxed_in": "r²SCAN+rVV10", "starting_structure": "a calculated one from the Alexandria database"}, "values": {"is_altermagnet": false, "largest_spin_moment_within_a_sphere_μB": 2.23}, "ground_state": {"method": "r²SCAN+rVV10", "program": "dft", "energy_above_hull_meV_per_atom": 458, "magnetic_order": "antiferromagnetic"}, "notes_on_the_results": {"notes": ["In the calculated order, spins are opposed in all of the Cr–Cr pairs at 2.84 Å and in all at 3.00 Å. The real crystal's pattern can be another.", "It isn't an altermagnet, since a translation takes one spin's atoms to the other's, which makes the two spins' bands the same at every k-point. None of the orders that were searched is one.", "The remaining notes are on the crystal's structure and ground state.", "Another structure of this formula, one from Alexandria in space group Cm, lies 71 meV per atom below the crystal.", "In its magnetic order, a distortion strains the crystal by up to 0.6% and shifts atoms by up to 0.03 Å, which is averaged out in the structure that is given."]}}